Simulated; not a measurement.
{"formula": "La3AuSi3", "space_group": "Imm2", "property": "altermagnetism and spin splitting", "method": {"name": "r²SCAN", "program": "dft", "known_error": "Its classing of a given order agreed with a second analysis for all 137 antiferromagnets in our tests, so it is as sure as the calculated order and structure."}, "notes": ["In the calculated order, spins are parallel out to 6.10 Å, and opposed in all of the La1–La2 pairs at 7.00 Å and in none at 7.07 Å. An element's sites are numbered as they come in the structure. The real crystal's pattern can be another.", "The values leave out spin–orbit coupling.", "The remaining notes are on the crystal's structure and ground state.", "r²SCAN can give a metal moments that are too large, or that the real one lacks, and can choose the wrong order."], "values": {"is_altermagnet": false, "largest_spin_moment_within_a_sphere_μB": 0.2}, "structure": {"cell": {"a": 4.17, "b": 4.453, "c": 18.867}, "sites": [["La", "2a", 0, 0, 0], ["La", "2a", 0, 0, 0.3709], ["La", "2b", 0, 0.5, 0.6805], ["Au", "2b", 0, 0.5, 0.2482], ["Si", "2a", 0, 0, 0.5466], ["Si", "2a", 0, 0, 0.8244], ["Si", "2b", 0, 0.5, 0.1185]], "relaxed_in": "r²SCAN", "starting_structure": "a calculated one, made by putting other elements into a structure from the Materials Project or the Crystallography Open Database and relaxing it with the learned potential PET-OMat"}, "ground_state": {"method": "r²SCAN", "program": "dft", "energy_above_hull_meV_per_atom": 28, "magnetic_order": "antiferromagnetic"}, "notes_on_the_results": {"notes": ["It isn't an altermagnet, since a translation takes one spin's atoms to the other's, which makes the two spins' bands the same at every k-point. None of the orders that were searched is one."]}}